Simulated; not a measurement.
{"formula": "C16H14MnN3O4", "space_group": "P-1", "property": "orbital make-up of the electronic states", "method": {"name": "r²SCAN+rVV10, with Löwdin's projections of the states", "program": "our DFT code", "known_error": "In our tests on 61 crystals, our DFT code and VASP agreed within 0.05 eV on a centre and 1 point on a share nine times in ten, but another choice of orbitals often changes a share by 10 to 60% of itself, and typically moves a centre by 0.1 eV, or by 0.3 for an early metal's d and 0.7 for a metal's p."}, "notes": ["Our DFT code projects the states on free atoms' orbitals, made orthogonal by Löwdin's method, and our own script averages over energy, so counts and shares are approximate.", "A shell's centre is the mean energy of the middle 80% of its filled states, over all its element's atoms, and its marks are the means around their 10% and 90% points. Its count includes its share of the bonds, so a formally empty shell has one too.", "Energies are from the valence-band top, and states are counted down to −12 eV. A shell may have gaps between its marks, so its centre is a mean and needn't be a level. Weight in a distant band can pull a mark far out, and the centre too.", "The shares of the highest filled and the lowest empty state are means over any states that are degenerate with them. Those within 0.3 eV can differ, since a flatter band nearby can outweigh that state.", "The rest of the states lies in shells that aren't named, such as most elements' outer s, or in no orbital, as between the atoms. Most metals' empty p shells aren't projected on, so their neighbours' counts and shares take in part of that weight.", "The remaining notes are on the crystal's structure and ground state.", "In a crystal of molecules, the gap in r²SCAN+rVV10 was typically 35 to 45% narrower than by G₀W₀ in our tests."], "caution": "Some of these results are doubtful; see the notes after them.", "structure": {"cell": {"a": 7.115, "b": 8.969, "c": 12.779, "alpha": 107.67, "beta": 104.1, "gamma": 92.86}, "sites": [["N", "2i", 0.0128, 0.222, 0.1468], ["N", "2i", 0.1469, 0.4404, 0.3636], ["N", "2i", 0.1536, 0.6684, 0.4938], ["H", "2i", 0.0024, 0.6019, 0.1571], ["H", "2i", 0.0159, 0.7919, 0.3821], ["H", "2i", 0.0258, 0.6679, 0.9792], ["H", "2i", 0.15, 0.7472, 0.5719], ["H", "2i", 0.1834, 0.5291, 0.8367], ["H", "2i", 0.2066, 0.3817, 0.1225], ["H", "2i", 0.2241, 0.8656, 0.9929], ["H", "2i", 0.2674, 0.4764, 0.5419], ["H", "2i", 0.2592, 0.0786, 0.6385], ["H", "2i", 0.3753, 0.1381, 0.0474], ["H", "2i", 0.3692, 0.3884, 0.7137], ["H", "2i", 0.4048, 0.6841, 0.2661], ["H", "2i", 0.4574, 0.5392, 0.1513], ["H", "2i", 0.4806, 0.651, 0.0093], ["Mn", "2i", 0.1902, 0.2092, 0.2936], ["C", "2i", 0.0242, 0.501, 0.817], ["C", "2i", 0.0499, 0.3575, 0.1112], ["C", "2i", 0.0624, 0.5418, 0.3089], ["C", "2i", 0.0664, 0.6837, 0.3904], ["C", "2i", 0.1421, 0.8768, 0.912], ["C", "2i", 0.2001, 0.5215, 0.4747], ["C", "2i", 0.2063, 0.0063, 0.2283], ["C", "2i", 0.1844, 0.9796, 0.7583], ["C", "2i", 0.2198, 0.9982, 0.8766], ["C", "2i", 0.281, 0.0945, 0.7285], ["C", "2i", 0.3282, 0.1932, 0.4262], ["C", "2i", 0.3451, 0.1291, 0.9581], ["C", "2i", 0.4125, 0.2688, 0.2695], ["C", "2i", 0.3948, 0.229, 0.8105], ["C", "2i", 0.4271, 0.2457, 0.9265], ["C", "2i", 0.4806, 0.3555, 0.7752], ["O", "2i", 0.0676, 0.8593, 0.6787], ["O", "2i", 0.2122, 0.8735, 0.1877], ["O", "2i", 0.4197, 0.175, 0.5081], ["O", "2i", 0.4381, 0.6952, 0.7434]], "relaxed_in": "r²SCAN+rVV10", "starting_structure": "a measured one from the Crystallography Open Database"}, "values": {"filled_shells": {"N 2p": {"electrons_per_atom": 3.5, "centre_eV": -5.46, "lower_mark_eV": -10.3, "upper_mark_eV": -2.3}, "H 1s": {"electrons_per_atom": 0.7, "centre_eV": -6.16, "lower_mark_eV": -10.2, "upper_mark_eV": -3.4}, "Mn 3d": {"electrons_per_atom": 5.8, "centre_eV": -1.77, "lower_mark_eV": -6.2, "upper_mark_eV": -0.3}, "C 2p": {"electrons_per_atom": 2.6, "centre_eV": -5.46, "lower_mark_eV": -9.4, "upper_mark_eV": -1.4}, "O 2p": {"electrons_per_atom": 4.5, "centre_eV": -5.82, "lower_mark_eV": -8.9, "upper_mark_eV": -1.5}}, "shares_within_0.3_eV_of_the_valence_band_top_percent": {"C 2p": 39, "O 2p": 29, "Mn 3d": 25, "N 2p": 5, "H 1s": 1, "the rest": 2}, "shares_within_0.3_eV_of_the_conduction_band_bottom_percent": {"C 2p": 63, "N 2p": 19, "Mn 3d": 5, "O 2p": 4, "H 1s": 3, "the rest": 5}, "shares_of_the_highest_filled_state_percent": {"C 2p": 36, "O 2p": 28, "Mn 3d": 27, "N 2p": 6, "H 1s": 1, "the rest": 2}, "shares_of_the_lowest_empty_state_percent": {"C 2p": 63, "N 2p": 20, "Mn 3d": 5, "O 2p": 4, "H 1s": 3, "the rest": 5}}, "ground_state": {"method": "r²SCAN+rVV10", "program": "our DFT code", "energy_above_hull_meV_per_atom": 228, "magnetic_order": "none"}, "notes_on_the_results": {"notes": ["What a shell has below the lowest energy that is counted, as in the 2s bands of N, O and F, is left out, so its count can be short. That limit may run through a band here, so the marks and centres of N 2p and H 1s may depend on it.", "The remaining notes are on the crystal's structure and ground state.", "Its volume ends 6% smaller than in the measured structure from which it began. The calculation leaves out thermal and zero-point expansion."]}, "run_times": {"this_property": ["Our DFT code, r²SCAN+rVV10 single point with density of states (76 atoms, 36 k-points, 280-point k-mesh for the density of states): 4.0 min on 16 vCPUs (AMD EPYC)."]}}